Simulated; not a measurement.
{"formula": "YBO3", "space_group": "Ama2", "property": "refractive index and optical absorption", "method": {"name": "r²SCAN by independent particles, moved to HSE06's gap, without excitons, local fields, phonons or spin–orbit coupling", "program": "dft", "known_error": "In our tests on 54 crystals with direct gaps over 1.2 eV, it missed the refractive index measured below the gap by 3% on average, while Abbe numbers were about a quarter too high, and absorption near the edge was often only half the measured."}, "notes": ["The onsets share the error of HSE06's gap. In our tests on 19 crystals other than halides to which it gave over 6 eV, HSE06 missed the measured gap, mostly an edge of absorption, by 0.65 eV on average, and was usually too narrow.", "Coordinates of k are in the reciprocal axes of the conventional cell.", "The remaining notes are on the crystal's structure and ground state.", "The gap in r²SCAN is typically 20 to 30% too narrow, by our tests."], "structure": {"cell": {"a": 8.481, "b": 6.446, "c": 4.325}, "sites": [["Y", "4a", 0, 0, 0], ["B", "4b", 0.25, 0.1377, 0.4349], ["O", "4b", 0.25, 0.0743, 0.1334], ["O", "8c", 0.104, 0.1703, 0.5681]], "relaxed_in": "r²SCAN", "starting_structure": "a calculated one from the Materials Project"}, "values": {"refractive_index_at_long_wavelengths": 1.75, "electronic_permittivity": 3.07, "refractive_index_at_589_nm": 1.77, "refractive_index_at_589_nm_by_polarisation": {"along a": 1.82, "along b": 1.73, "along c": 1.76}, "birefringence_at_long_wavelengths": 0.086, "birefringence_at_589_nm": 0.09, "abbe_number": 60, "onset_of_direct_absorption_at_1_per_μm_eV": 7.04, "onset_above_band_gap_eV": 0.68, "onset_of_direct_absorption_at_10_per_μm_eV": 7.52, "direct_absorption_at_589_nm_per_μm": 0, "efficiency_of_an_ideal_solar_cell_0.5_μm_thick_by_direct_absorption_percent": 0.0}, "ground_state": {"method": "r²SCAN", "program": "dft", "energy_above_hull_meV_per_atom": 86, "magnetic_order": "none"}, "notes_on_the_results": {"notes": ["Every transition is moved up by 1.24 eV, which makes the least direct gap 6.90 eV, as in HSE06. The band gap in HSE06 is 6.36 eV, and without phonons nothing is absorbed between the two.", "The transition across r²SCAN's least direct gap, at a point near k = (0, 0, 0.56), is forbidden or nearly so: its Kane energy 2|p|²/m is under 0.01 eV. The first transition at that point whose mean Kane energy is 1 eV or more lies 1.71 eV higher.", "Some polarisation reaches 1 per μm at 7.01 eV, and at 7.19 eV all of them do, a spread of 0.18 eV. By axis, it is first reached at 7.01 eV along a, 7.06 eV along b and 7.19 eV along c.", "Up to 14 eV, the mean ε₂, smoothed by 0.1 eV, has peaks of 4.5 at 9.1 eV, 4.6 at 10.8 eV and 3.7 at 12.9 eV.", "The remaining notes are on the crystal's structure and ground state.", "The crystal lies 86 meV per atom above another structure of this formula, one from the Materials Project in space group Cmcm."]}, "run_times": {"this_property": ["HSE06 single point with band energies (10 atoms, 75 k-points, bands at 8 k-points): 17 s on 16 vCPUs (Intel Xeon).", "r²SCAN single point with independent-particle optics (10 atoms, 192 k-points, 48-point k-mesh for the optics, 72 bands, k·p interpolation between the k-points): 41 s on 4 vCPUs (Intel Xeon).", "r²SCAN single point with independent-particle optics (10 atoms, 192 k-points, 1 k-point for the optics, 30 empty bands): 20 s on 4 vCPUs (Intel Xeon).", "Together these used 8.6 vCPU-minutes."]}}